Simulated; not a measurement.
{"formula": "TaAl", "space_group": "Cmmm", "property": "plasma frequency and Fermi velocity", "method": {"name": "r²SCAN", "program": "The DFT code and BoltzTraP2 26.3.1", "known_error": "In our tests on 28 metals, its plasma frequencies missed the measured ones by 13% in the median and were mostly too high, most of all in the magnets Fe and FeSn, at 1.7 and 2.6 times the measured."}, "notes": ["BoltzTraP2 interpolated the bands from 6371 irreducible k-points. The sums over the Fermi surface are at 300 K, without spin–orbit coupling. The plasma frequency is Drude's, unscreened. All electrons are taken to have one mean free path λ, which isn't calculated. Correlations that make electrons heavier are left out."], "structure": {"cell": {"a": 3.799, "b": 4.153, "c": 4.195}, "sites": [["Ta", "2a", 0, 0, 0], ["Al", "2c", 0.5, 0, 0.5]], "relaxed_in": "r²SCAN", "starting_structure": "a calculated one from the Alexandria database"}, "values": {"plasma_frequency_eV": 5.25, "rms_fermi_velocity_1e5_m_per_s": 7.16, "resistivity_times_mean_free_path_1e-16_ohm_m2": 13.7, "lowest_plasma_frequency_eV": 4.42, "highest_plasma_frequency_eV": 6.16, "resistivity_times_mean_free_path_along_best_axis_1e-16_ohm_m2": 10.5, "resistivity_times_mean_free_path_along_worst_axis_1e-16_ohm_m2": 17.8}, "ground_state": {"method": "r²SCAN", "program": "dft", "energy_above_hull_meV_per_atom": 51, "magnetic_order": "none"}, "notes_on_the_results": {"notes": ["The plasma frequency is 6.16 eV along c, 5.02 along b and 4.42 along a, with a root mean square of 5.25. On their own k-mesh, these sums have 0.34 states per eV and atom at the Fermi level.", "The resistivity times λ is 10.5 × 10⁻¹⁶ Ω m² along c, 14.9 along b and 17.8 along a, with a harmonic mean of 13.7."]}, "run_times": {"this_property": ["r²SCAN single point with band energies, 8 runs (2 atoms, 1,372 k-points): from 7 s (bands at 333 k-points) to 17 s (bands at 3,185 k-points) on 4 vCPUs (AMD EPYC), summing to 89 s.", "BoltzTraP2, band interpolation and Boltzmann transport, 3 runs (2 atoms, 3 bands): from 7 s (333 irreducible k-points) to 36 s (2,329 irreducible k-points) on 4 vCPUs (AMD EPYC), summing to 53 s.", "BoltzTraP2, band interpolation and Boltzmann transport (2 atoms, 3 bands, 6,371 irreducible k-points): 4.3 min on 32 vCPUs (AMD EPYC).", "Together these used 2.5 vCPU-hours."]}}